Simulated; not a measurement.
{"formula": "C10H12N4O4", "space_group": "P2_1", "property": "orbital make-up of the electronic states", "method": {"name": "r²SCAN+rVV10, with Löwdin's projections of the states", "program": "our DFT code", "known_error": "In our tests on 61 crystals, our DFT code and VASP agreed within 0.05 eV on a centre and 1 point on a share nine times in ten, but another choice of orbitals often changes a share by 10 to 60% of itself, and typically moves a centre by 0.1 eV, or by 0.3 for an early metal's d and 0.7 for a metal's p."}, "notes": ["Our DFT code projects the states on free atoms' orbitals, made orthogonal by Löwdin's method, and our own script averages over energy, so counts and shares are approximate.", "A shell's centre is the mean energy of the middle 80% of its filled states, over all its element's atoms, and its marks are the means around their 10% and 90% points. Its count includes its share of the bonds, so a formally empty shell has one too.", "Energies are from the valence-band top, and states are counted down to −12 eV. A shell may have gaps between its marks, so its centre is a mean and needn't be a level. Weight in a distant band can pull a mark far out, and the centre too.", "The shares of the highest filled and the lowest empty state are means over any states that are degenerate with them. Those within 0.3 eV can differ, since a flatter band nearby can outweigh that state.", "The rest of the states lies in shells that aren't named, such as most elements' outer s, or in no orbital, as between the atoms.", "The remaining notes are on the crystal's structure and ground state.", "In a crystal of molecules, the gap in r²SCAN+rVV10 was typically 35 to 45% narrower than by G₀W₀ in our tests."], "caution": "Some of these results are doubtful; see the notes after them.", "structure": {"cell": {"a": 4.883, "b": 9.269, "c": 11.198, "beta": 92.27}, "sites": [["C", "2a", 0.0145, 0, 0.3144], ["C", "2a", 0.0174, 0.6462, 0.0508], ["C", "2a", 0.1179, 0.5906, 0.5902], ["C", "2a", 0.2144, 0.4775, 0.7795], ["C", "2a", 0.2535, 0.8307, 0.693], ["C", "2a", 0.2974, 0.6816, 0.2102], ["C", "2a", 0.3336, 0.6783, 0.6629], ["C", "2a", 0.3677, 0.8328, 0.0338], ["C", "2a", 0.4036, 0.264, 0.6634], ["C", "2a", 0.433, 0.7929, 0.1542], ["H", "2a", 0.0308, 0.1634, 0.4543], ["H", "2a", 0.0313, 0.4295, 0.2203], ["H", "2a", 0.1027, 0.9008, 0.3513], ["H", "2a", 0.0801, 0.7724, 0.9017], ["H", "2a", 0.156, 0.0943, 0.9952], ["H", "2a", 0.1451, 0.4698, 0.8707], ["H", "2a", 0.1749, 0.0611, 0.2725], ["H", "2a", 0.2263, 0.8925, 0.6098], ["H", "2a", 0.2973, 0.5544, 0.4383], ["H", "2a", 0.2847, 0.2859, 0.5823], ["H", "2a", 0.4182, 0.88, 0.7483], ["H", "2a", 0.4753, 0.1822, 0.385], ["O", "2a", 0.0047, 0.8287, 0.7558], ["O", "2a", 0.2348, 0.4968, 0.5067], ["O", "2a", 0.385, 0.5994, 0.7737], ["O", "2a", 0.4775, 0.9244, 0.972], ["N", "2a", 0.0857, 0.6056, 0.1598], ["N", "2a", 0.1431, 0.7515, 0.9901], ["N", "2a", 0.3765, 0.345, 0.7628], ["N", "2a", 0.4036, 0.6642, 0.3239]], "relaxed_in": "r²SCAN+rVV10", "starting_structure": "a measured one from the Crystallography Open Database"}, "values": {"filled_shells": {"C 2p": {"electrons_per_atom": 2.5, "centre_eV": -5.52, "lower_mark_eV": -9.6, "upper_mark_eV": -1.5}, "H 1s": {"electrons_per_atom": 0.6, "centre_eV": -5.77, "lower_mark_eV": -9.9, "upper_mark_eV": -1.8}, "O 2p": {"electrons_per_atom": 4.7, "centre_eV": -3.25, "lower_mark_eV": -7.8, "upper_mark_eV": -0.6}, "N 2p": {"electrons_per_atom": 3.6, "centre_eV": -4.92, "lower_mark_eV": -10.5, "upper_mark_eV": -1.2}}, "shares_within_0.3_eV_of_the_valence_band_top_percent": {"C 2p": 46, "O 2p": 30, "N 2p": 22, "H 1s": 1, "the rest": 2}, "shares_within_0.3_eV_of_the_conduction_band_bottom_percent": {"C 2p": 61, "N 2p": 25, "O 2p": 9, "H 1s": 1, "the rest": 5}, "shares_of_the_highest_filled_state_percent": {"C 2p": 46, "O 2p": 31, "N 2p": 21, "the rest": 1}, "shares_of_the_lowest_empty_state_percent": {"C 2p": 62, "N 2p": 26, "O 2p": 5, "H 1s": 1, "the rest": 5}}, "ground_state": {"method": "r²SCAN+rVV10", "program": "our DFT code", "energy_above_hull_meV_per_atom": 222, "magnetic_order": "none"}, "notes_on_the_results": {"notes": ["What a shell has below the lowest energy that is counted, as in the 2s bands of N, O and F, is left out, so its count can be short. That limit may run through a band here, so the marks and centres of N 2p may depend on it.", "The remaining notes are on the crystal's structure and ground state.", "Another structure of this formula, a measured one (COD 1571264) in space group Ibam, made of separate C₅H₆O₂N₂ molecules, lies 67 meV per atom below the crystal."]}, "run_times": {"this_property": ["Our DFT code, r²SCAN+rVV10 single point with density of states (60 atoms, 45 k-points, 360-point k-mesh for the density of states): 4.2 min on 16 vCPUs (Intel Xeon)."]}}